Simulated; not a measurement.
{"formula": "InAl7N8", "space_group": "Cm", "property": "a dopant's or impurity's charge states, levels and formation energy", "of": {"defect": "P on N's site", "site": ["N", "2a", 0.6919, 0, 0.0059]}, "series": ["Guests on N's site in InAl7N8 (Cm)", "P on N's site in different crystals"], "results": {"r²SCAN": {"method": {"name": "r²SCAN supercell at one k-point, searched from several starting structures in PBEsol, corrected for its size, and set against HSE06's band edges, with the energies of the states that are stable or nearly so from a larger supercell of 128 atoms", "program": "VASP 6.6.1 for the supercells and the alignment of the band edges, and our DFT code for the host's permittivities, gap in HSE06 and competing phases, with our own scripts for the search, the relaxations and the size correction", "known_error": "As it's run here, against 16 measured levels of s and p elements on a site (12 in Si or Ge), this method was 0.09 eV off on average, or 7% of the gap (34% at worst), where guessing mid-gap is 31% off. That passed our mark. It gave no value for 2 more. The tests of the method as it's run here weren't blind: the calculation, and our rules for which values count, were refined after results on those cases had been seen, though nothing was fitted to them. Formation energies were checked only for 8 interstitial 3d metals in Si, and were 0.43 eV (16%) from measured ones on average, and mostly too low.", "formation_energies": "They are VASP's, all lowered by 0.14 eV, which is our DFT code's difference from it on single points at a charge of 0, each with its own elements. That is because VASP's PAW files here are lighter. At a charge of +6 the shifted energy still lies about 0.11 eV above our DFT code's."}, "values": {"host_band_gap_in_HSE06_eV": 4.53, "stable_charges": null, "transition_levels": [{"charges": "+6/+4", "above_valence_band_eV": null, "below_conduction_band_eV": null}, {"charges": "+4/+3", "above_valence_band_eV": null, "below_conduction_band_eV": null}, {"charges": "+3/+2", "above_valence_band_eV": 0.23, "below_conduction_band_eV": 4.3}, {"charges": "+2/+1", "above_valence_band_eV": 0.36, "below_conduction_band_eV": 4.17}, {"charges": "+1/0", "above_valence_band_eV": 0.99, "below_conduction_band_eV": 3.54}], "formation_energy_with_fermi_level_at_valence_band_top_eV": {"+6": 2.18, "+5": 2.99, "+4": null, "+3": 2.62, "+2": 2.85, "+1": 3.22, "0": 4.21}, "formation_energy_with_fermi_level_in_mid_gap_eV": 4.21, "growth_for_these_energies": {"chemical_potentials_from_elements_at_0_K_eV": {"P": -1.29, "N": -0.2}, "in_equilibrium_with": ["the phases into which the crystal would decompose, in its place", "elemental In", "solid InN from the Materials Project", "solid In₃P₇N₁₂ from our own calculations"]}, "unpaired_electrons": {"+6": 0, "+4": 0, "+3": 1, "+2": 0, "+1": 1, "0": 0}, "capture_of_a_carrier": {"charge_before": 1, "captures": "electron", "zero_phonon_line_eV": 3.54, "relaxation_energy_eV": 0.79, "mean_phonon_energy_meV": 61, "huang_rhys_factor": 13.0, "classical_barrier_to_nonradiative_capture_eV": 2.38, "emission_peak_if_radiative_eV": 2.75}}, "bader_charges": {"method": "Bader's partition of r²SCAN's density in our DFT code, on VASP's structures and spins, in units of e. They are usually much smaller than formal charges.", "by_the_cell's_charge": {"+6": {"guest": 2.03, "atom_that_it_replaces": -2.48, "nearest_neighbours": [{"element": "N", "count": 3, "mean_charge": -2.25, "in_the_perfect_crystal": -2.34}]}, "+3": {"guest": -0.44, "atom_that_it_replaces": -2.48, "nearest_neighbours": [{"element": "N", "count": 1, "mean_charge": -2.07, "in_the_perfect_crystal": -2.27}]}, "+2": {"guest": -1.06, "atom_that_it_replaces": -2.48, "nearest_neighbours": [{"element": "Al", "count": 1, "mean_charge": 2.46, "in_the_perfect_crystal": 2.5}, {"element": "N", "count": 1, "mean_charge": -2.03, "in_the_perfect_crystal": -2.27}]}, "+1": {"guest": -1.79, "atom_that_it_replaces": -2.48, "nearest_neighbours": [{"element": "Al", "count": 4, "mean_charge": 2.47, "in_the_perfect_crystal": 2.5}]}, "0": {"guest": -2.34, "atom_that_it_replaces": -2.48, "nearest_neighbours": [{"element": "Al", "count": 4, "mean_charge": 2.46, "in_the_perfect_crystal": 2.5}]}}}, "second_code": {"method": "Our DFT code repeated the stable states in r²SCAN as single points on VASP's structures and spins, with its own PAW files and its own energies of the elements. It then searched each for a lower electronic state, with the spin free and the atoms held. The structures, the band edges, any change in a larger supercell and any hydrogen-like estimate are taken from the first calculation, so those aren't checked.", "levels_above_valence_band": {"(+3/+2)": {"VASP_eV": 0.23, "dft_eV": 0.24, "difference_as_percent_of_the_gap": 0.3}, "(+2/+1)": {"VASP_eV": 0.36, "dft_eV": 0.38, "difference_as_percent_of_the_gap": 0.4}, "(+1/0)": {"VASP_eV": 0.99, "dft_eV": 0.98, "difference_as_percent_of_the_gap": -0.2}}, "formation_energy_from_the_elements_in_mid_gap": {"VASP_eV": 3.25, "dft_eV": 3.12, "difference_as_percent": -4.2}, "search_by_charge": {"+6": "It found no state more than 0.05 eV lower.", "+3": "It found no state more than 0.05 eV lower.", "+2": "It found no state more than 0.05 eV lower.", "+1": "It found no state more than 0.05 eV lower.", "0": "It found no state more than 0.05 eV lower."}}, "g0w0": {"method": "Our DFT code ran G₀W₀ from r²SCAN, without spin–orbit coupling, on the host's own cell, with a k-mesh of 3×3×3, and on the defect's closed shells, with the supercell's 64 sites and one k-point. A closed shell's quasiparticle gives the level with the atoms held, and our own code corrects that for the cell's size, taking its charge as a point. VASP's energy of the relaxation that follows is added where an electron leaves, and subtracted where one arrives. A level that takes several electrons at once is the mean of its steps. These levels weren't converged in the cell's size or checked against measurements, and a d or f level can depend strongly on the functional from which G₀W₀ starts.", "host's_gap_eV": 5.17, "levels": {"(+3/+2)": {"r²SCAN's_level_as_percent_of_HSE06's_gap": 5, "G₀W₀'s_level_above_its_valence_band_eV": 0.12, "as_percent_of_its_gap": 2, "steps": [{"from_charge": 2, "to_charge": 3, "G₀W₀'s_level_with_the_atoms_held_eV": -0.48, "change_in_a_larger_supercell_eV": 0.03}]}, "(+2/+1)": {"r²SCAN's_level_as_percent_of_HSE06's_gap": 8, "G₀W₀'s_level_above_its_valence_band_eV": 0.62, "as_percent_of_its_gap": 12, "steps": [{"from_charge": 2, "to_charge": 1, "G₀W₀'s_level_with_the_atoms_held_eV": 3.78, "r²SCAN's_relaxation_energy_eV": 2.98, "change_in_a_larger_supercell_eV": -0.17}]}, "(+1/0)": {"r²SCAN's_level_as_percent_of_HSE06's_gap": 22, "G₀W₀'s_level_above_its_valence_band_eV": 0.85, "as_percent_of_its_gap": 17, "steps": [{"from_charge": 0, "to_charge": 1, "G₀W₀'s_level_with_the_atoms_held_eV": 0.26, "r²SCAN's_relaxation_energy_eV": 0.48, "change_in_a_larger_supercell_eV": 0.11}]}}}}, "HSE06": {"method": {"name": "HSE06 supercell at one k-point, with the atoms relaxed from where r²SCAN left them after a search in PBEsol, and corrected for its size, with r²SCAN's changes of energy in a larger supercell of 128 atoms", "program": "Our DFT code, after the semilocal runs in VASP 6.6.1, with our own scripts for the search, the relaxations and the size correction", "known_error": "As it's run here, against 18 measured levels of s and p elements on a site (13 in Si or Ge), this method was 0.08 eV off on average, or 9% of the gap (36% at worst), and mostly too high, where guessing mid-gap is 32% off. That passed our mark. The tests of the method as it's run here weren't blind: the calculation, and our rules for which values count, were refined after results on those cases had been seen, though nothing was fitted to them."}, "values": {"host_band_gap_eV": 4.54, "stable_charges": null, "transition_levels": [{"charges": "+6/+2", "above_valence_band_eV": null, "below_conduction_band_eV": null}, {"charges": "+2/+1", "above_valence_band_eV": 0.5, "below_conduction_band_eV": 4.04}, {"charges": "+1/0", "above_valence_band_eV": 0.8, "below_conduction_band_eV": 3.74}], "capture_of_a_carrier": {"charge_before": 1, "captures": "electron", "zero_phonon_line_eV": 3.74, "relaxation_energy_eV": 0.85, "mean_phonon_energy_meV": 61, "huang_rhys_factor": 13.9, "classical_barrier_to_nonradiative_capture_eV": 2.43, "emission_peak_if_radiative_eV": 2.88, "emission_width_at_300_K_eV": 0.59}}}, "DD-RSH-CAM": {"method": {"name": "DD-RSH-CAM supercell at one k-point, with the atoms relaxed from where r²SCAN left them after a search in PBEsol, and corrected for its size, with r²SCAN's changes of energy in a larger supercell of 128 atoms", "program": "Our DFT code, after the semilocal runs in VASP 6.6.1, with our own scripts for the search, the relaxations and the size correction", "known_error": "As it's run here, against 16 measured levels of s and p elements on a site (13 in Si or Ge), this method was 0.10 eV off on average, or 10% of the gap (42% at worst), and mostly too high, where guessing mid-gap is 31% off. That passed our mark. It gave no value for 2 more. The tests of the method as it's run here weren't blind: the calculation, and our rules for which values count, were refined after results on those cases had been seen, though nothing was fitted to them."}, "values": {"host_band_gap_eV": 5.22, "stable_charges": null, "transition_levels": [{"charges": "+6/+2", "above_valence_band_eV": null, "below_conduction_band_eV": null}, {"charges": "+2/+1", "above_valence_band_eV": 1.0, "below_conduction_band_eV": 4.22}, {"charges": "+1/0", "above_valence_band_eV": 1.3, "below_conduction_band_eV": 3.92}], "capture_of_a_carrier": {"charge_before": 1, "captures": "electron", "zero_phonon_line_eV": 3.92, "relaxation_energy_eV": 0.86, "mean_phonon_energy_meV": 61, "huang_rhys_factor": 14.1, "classical_barrier_to_nonradiative_capture_eV": 2.72, "emission_peak_if_radiative_eV": 3.06, "emission_width_at_300_K_eV": 0.59}}}}, "formation_energy_from_the_elements_in_mid_gap": {"about": "The guest comes from its element at 0 K, and any atom that it replaces returns to its own, so no compound limits their chemical potentials. The Fermi level is in the middle of HSE06's gap, and each method has its own lowest charge there. The elements have r²SCAN's structures and magnetic orders in each method, but for weak moments and moves worth under 0.05 eV, and any change that r²SCAN found in a larger supercell is added in each. Unless it's noted otherwise, the r²SCAN and rev-vdW-DF2 values are VASP's, shifted by our DFT code's difference from it on single points in r²SCAN. The HSE06 value comes from the same code and supercells as its levels, with no dispersion forces. The rev-vdW-DF2 value comes from single points in VASP on r²SCAN's structures and spins, at each charge within 0.5 eV of the lowest in r²SCAN. HSE06's and rev-vdW-DF2's formation energies haven't been checked against measurements.", "r²SCAN": {"program": "VASP, shifted towards our DFT code", "charge": 0, "energy_eV": 3.12}, "HSE06": {"program": "our DFT code", "charge": 0, "energy_eV": 2.81, "by_charge_with_fermi_level_at_valence_band_top_eV": {"+2": 1.51, "+1": 2.01, "0": 2.81}}, "rev-vdW-DF2": {"program": "VASP, shifted towards our DFT code", "charge": 0, "energy_eV": 3.22}, "agreement": {"on_the_sign": "they agree", "spread_eV": 0.41, "spread_as_percent_of_the_mean_size": 13}}, "explaining_quantities": {"about": "These are for the first supercell, and the charges that came out stable, except those whose energy is only an estimate. Each functional relaxes from the last one's structure, and stops once it's predicted to gain under 8 meV more (16 in r²SCAN, after its first step), so distances may be a few hundredths of an Å off its own minimum, or still the last one's. One k-point can split bonds that should be equal, by as much as 6% for a soft centre in a narrow gap, and so a splitting of that size doesn't show a real distortion. A guest's move off its site may be false too. Orbitals are Kohn–Sham ones at the supercell's one k-point, which misses the band edges, and count from that functional's own valence-band top with no correction for the cell's charge, so they aren't transition levels. The nearest atoms needn't all be bonded.", "host_band_edges_on_r²SCAN's_structure_with_the_mean_potentials_aligned": {"r²SCAN": {"valence_band_top_eV": 0.0, "conduction_band_bottom_eV": 3.81}, "HSE06": {"valence_band_top_eV": -0.63, "conduction_band_bottom_eV": 3.9}}, "host_static_permittivity_in_r²SCAN_principal_values": [8.3, 8.3, 9.5], "r²SCAN": {"moments_and_shares": "within VASP's atomic spheres", "nearest_atoms_of_the_replaced_atom_Å": {"Al": [1.93, 1.93, 1.93, 1.95]}, "by_charge": {"+6": {"is_settled": false, "nearest_atoms_Å": {"N": [1.69, 1.76, 1.76], "Al": [2.5]}, "guest_off_its_site_Å": 1.57, "largest_move_of_a_host_atom_Å": 1.7, "the_cell's_moment_μB": 0, "highest_filled_orbital": {"eV": -0.16, "percent_on_the_guest": 0}, "lowest_empty_orbital": {"eV": 3.63, "percent_on_the_guest": 18}}, "+3": {"is_settled": false, "nearest_atoms_Å": {"Al": [2.26, 2.48, 2.5]}, "guest_off_its_site_Å": 0.48, "largest_move_of_a_host_atom_Å": 0.95, "the_cell's_moment_μB": 1, "moment_on_the_guest_μB": 0.24, "highest_filled_orbital": {"eV": 0.05, "percent_on_the_guest": 32}, "lowest_empty_orbital": {"eV": 0.95, "percent_on_the_guest": 38}}, "+2": {"is_settled": false, "nearest_atoms_Å": {"N": [1.85], "Al": [2.23, 2.33, 2.36]}, "guest_off_its_site_Å": 0.37, "largest_move_of_a_host_atom_Å": 0.94, "the_cell's_moment_μB": 0, "highest_filled_orbital": {"eV": 0.36, "percent_on_the_guest": 31}, "lowest_empty_orbital": {"eV": 3.22, "percent_on_the_guest": 23}}, "+1": {"is_settled": false, "nearest_atoms_Å": {"Al": [2.25, 2.25, 2.26, 2.57]}, "guest_off_its_site_Å": 0.04, "largest_move_of_a_host_atom_Å": 0.66, "the_cell's_moment_μB": 1, "moment_on_the_guest_μB": 0.28, "highest_filled_orbital": {"eV": 0.15, "percent_on_the_guest": 25}, "lowest_empty_orbital": {"eV": 0.9, "percent_on_the_guest": 45}}, "0": {"is_settled": false, "nearest_atoms_Å": {"Al": [2.22, 2.22, 2.22, 2.29]}, "guest_off_its_site_Å": 0.06, "largest_move_of_a_host_atom_Å": 0.4, "the_cell's_moment_μB": 0, "highest_filled_orbital": {"eV": 0.25, "percent_on_the_guest": 28}, "lowest_empty_orbital": {"eV": 4.66, "percent_on_the_guest": 1}}}}, "HSE06": {"moments_and_shares": "Hirshfeld's and Voronoi's, in our DFT code", "nearest_atoms_of_the_replaced_atom_Å": {"Al": [1.93, 1.93, 1.93, 1.95]}, "by_charge": {"+6": {"is_settled": false, "nearest_atoms_Å": {"N": [1.69, 1.75, 1.76], "Al": [2.5]}, "guest_off_its_site_Å": 1.57, "largest_move_of_a_host_atom_Å": 1.7, "the_cell's_moment_μB": 0, "highest_filled_orbital": {"eV": -0.17, "percent_on_the_guest": 5}, "lowest_empty_orbital": {"eV": 4.41, "percent_on_the_guest": 13}}, "+2": {"is_settled": false, "nearest_atoms_Å": {"N": [1.84], "Al": [2.26, 2.34, 2.37]}, "guest_off_its_site_Å": 0.37, "largest_move_of_a_host_atom_Å": 0.95, "the_cell's_moment_μB": 0, "highest_filled_orbital": {"eV": 0.46, "percent_on_the_guest": 35}, "lowest_empty_orbital": {"eV": 4.08, "percent_on_the_guest": 24}}, "+1": {"is_settled": false, "nearest_atoms_Å": {"Al": [2.28, 2.28, 2.28, 2.57]}, "guest_off_its_site_Å": 0.06, "largest_move_of_a_host_atom_Å": 0.68, "the_cell's_moment_μB": 1, "moment_on_the_guest_μB": 0.48, "highest_filled_orbital": {"eV": 0.25, "percent_on_the_guest": 32}, "lowest_empty_orbital": {"eV": 1.65, "percent_on_the_guest": 48}}, "0": {"is_settled": false, "nearest_atoms_Å": {"Al": [2.23, 2.24, 2.24, 2.3]}, "guest_off_its_site_Å": 0.06, "largest_move_of_a_host_atom_Å": 0.41, "the_cell's_moment_μB": 0, "highest_filled_orbital": {"eV": 0.33, "percent_on_the_guest": 33}, "lowest_empty_orbital": {"eV": 5.42, "percent_on_the_guest": 1}}}}, "DD-RSH-CAM": {"moments_and_shares": "Hirshfeld's and Voronoi's, in our DFT code", "nearest_atoms_of_the_replaced_atom_Å": {"Al": [1.93, 1.94, 1.94, 1.96]}, "by_charge": {"+6": {"is_settled": false, "nearest_atoms_Å": {"N": [1.68, 1.75], "Al": [2.49]}, "guest_off_its_site_Å": 1.59, "largest_move_of_a_host_atom_Å": 1.7, "the_cell's_moment_μB": 0, "highest_filled_orbital": {"eV": -0.05, "percent_on_the_guest": 26}, "lowest_empty_orbital": {"eV": 5.3, "percent_on_the_guest": 12}}, "+2": {"is_settled": false, "nearest_atoms_Å": {"N": [1.84], "Al": [2.26, 2.35, 2.38]}, "guest_off_its_site_Å": 0.37, "largest_move_of_a_host_atom_Å": 0.95, "the_cell's_moment_μB": 0, "highest_filled_orbital": {"eV": 0.58, "percent_on_the_guest": 37}, "lowest_empty_orbital": {"eV": 4.91, "percent_on_the_guest": 23}}, "+1": {"is_settled": false, "nearest_atoms_Å": {"Al": [2.27, 2.27, 2.27, 2.61]}, "guest_off_its_site_Å": 0.04, "largest_move_of_a_host_atom_Å": 0.69, "the_cell's_moment_μB": 1, "moment_on_the_guest_μB": 0.5, "highest_filled_orbital": {"eV": 0.27, "percent_on_the_guest": 33}, "lowest_empty_orbital": {"eV": 2.5, "percent_on_the_guest": 49}}, "0": {"is_settled": false, "nearest_atoms_Å": {"Al": [2.24, 2.24, 2.24, 2.3]}, "guest_off_its_site_Å": 0.07, "largest_move_of_a_host_atom_Å": 0.41, "the_cell's_moment_μB": 0, "highest_filled_orbital": {"eV": 0.41, "percent_on_the_guest": 38}, "lowest_empty_orbital": {"eV": 6.2, "percent_on_the_guest": 1}}}}}, "structure": {"host": {"relaxed_in": "r²SCAN", "relaxed_by": "our DFT code", "cell": {"a": 10.17, "b": 6.315, "c": 7.464, "beta": 132.77}, "sites": [["In", "2a", 0, 0, 0], ["Al", "2a", 0.0872, 0, 0.6678], ["Al", "2a", 0.5008, 0, 0.0076], ["Al", "2a", 0.5767, 0, 0.6676], ["Al", "4b", 0.2497, 0.2528, 0.5039], ["Al", "4b", 0.3373, 0.2498, 0.1753], ["N", "2a", 0.2086, 0, 0.0022], ["N", "2a", 0.277, 0, 0.6695], ["N", "2a", 0.6919, 0, 0.0059], ["N", "2a", 0.7506, 0, 0.6437], ["N", "4b", 0.0273, 0.2674, 0.1858], ["N", "4b", 0.439, 0.2528, 0.5054]], "starting_structure": "an ordered model of a disordered alloy, made by putting other elements into a structure from the Materials Project or the Crystallography Open Database and relaxing it with the learned potential PET-OMat"}, "defect_in_r²SCAN": {"supercell_vectors_Å": [[-5.07, 6.315, 5.478], [5.07, 6.315, -5.478], [-5.1, 6.315, -5.481]], "the_16_nearest_atoms_from_the_guest_by_charge_Å": {"+6, not settled": [["N", -1.68, -0.06, 0.09], ["N", 0.37, -0.3, 1.69], ["N", 0.49, -1.56, -0.65], ["Al", 1.89, -1.45, 0.76], ["Al", -1.75, -0.26, 1.97], ["In", -1.87, -1.91, -0.91], ["Al", -2.5, 1.33, -0.86], ["Al", 0.96, 1.33, 2.76], ["Al", 0.96, 3.07, 0.23], ["Al", 0.93, -1.78, -2.65], ["N", 3.33, -0.46, 0.18], ["Al", 0.87, 1.3, -3.0], ["N", 0.22, 2.85, 1.89], ["Al", 0.7, -1.95, 2.93], ["N", 0.2, -0.29, -3.58], ["Al", 0.73, -3.57, 0.1]], "+3, not settled": [["N", -1.45, -0.77, 0.59], ["Al", 1.24, -1.61, 1.0], ["Al", 0.82, 0.33, -2.31], ["Al", 0.98, 2.12, 0.89], ["Al", -2.53, 0.44, -0.29], ["N", 0.58, -2.9, -0.19], ["N", 0.41, -1.31, 2.66], ["Al", -1.47, -1.19, 2.53], ["In", -1.54, -2.79, -0.25], ["N", 0.25, 1.89, 2.57], ["N", -2.36, 0.34, -2.14], ["N", -2.45, 1.89, 0.8], ["N", 0.22, -1.3, -2.98], ["In", 3.35, 0.39, -0.29], ["N", 2.69, 0.34, -2.23], ["N", 3.12, -1.4, 0.81]], "+2, not settled": [["N", -1.5, -0.88, 0.63], ["Al", 1.14, -1.66, 0.96], ["Al", 0.87, 1.96, 0.92], ["Al", 0.75, 0.18, -2.23], ["Al", -2.55, 0.33, -0.23], ["N", 0.37, -1.4, 2.68], ["N", 0.54, -3.03, -0.16], ["N", -2.41, 0.24, -2.09], ["N", -2.51, 1.8, 0.85], ["Al", -1.52, -1.27, 2.55], ["N", 0.2, 1.82, 2.66], ["In", -1.58, -2.85, -0.2], ["In", 3.27, 0.3, -0.25], ["N", 0.17, -1.43, -2.98], ["N", 0.45, 3.39, -0.19], ["N", 2.65, 0.24, -2.2]], "+1, not settled": [["Al", 0.76, -1.82, 1.08], ["Al", 0.76, 1.82, 1.08], ["Al", 0.64, 0.0, -2.17], ["Al", -2.57, 0.0, -0.02], ["In", 3.17, 0.0, -0.04], ["N", -2.56, 0.0, -1.91], ["N", -2.63, -1.52, 1.02], ["N", -2.63, 1.52, 1.02], ["N", 0.02, -1.61, 2.8], ["N", 2.51, 0.0, -2.03], ["N", 0.02, 1.61, 2.8], ["N", 0.25, -3.23, -0.02], ["N", 0.25, 3.23, -0.02], ["N", 0.0, -1.63, -2.83], ["N", 0.0, 1.63, -2.83], ["N", 2.62, -1.71, 1.01]], "0, not settled": [["Al", 0.69, 0.0, -2.11], ["Al", 0.77, -1.79, 1.06], ["Al", 0.77, 1.79, 1.06], ["Al", -2.29, 0.0, 0.02], ["In", 3.11, 0.0, -0.03], ["N", -2.56, 0.0, -1.89], ["N", -2.66, -1.51, 1.03], ["N", -2.66, 1.51, 1.03], ["N", 0.03, -1.61, 2.8], ["N", 0.03, 1.61, 2.8], ["N", 0.26, 3.23, -0.01], ["N", 0.26, -3.23, -0.01], ["N", 0.02, 1.62, -2.82], ["N", 0.02, -1.62, -2.82], ["N", 2.56, 0.0, -2.06], ["N", 2.64, 1.74, 1.03]]}}}, "notes": {"on all the methods": ["Charges from +6 to −2 were calculated, in a supercell of 64 atoms whose images lie 9.8 Å apart. There, at one mean-value k-point, away from Γ, VASP relaxed 263 defect structures with PBEsol, and then, with r²SCAN, the best at each charge that the defect held. A relaxation stops, often at its first step in the second functional, once it is predicted to gain under 4 meV more in the first or 8 meV in the second (16 after its first step), and that gain is counted. One that runs out of steps may have up to 50 meV left. The size correction (after Kumagai and Oba) uses a static permittivity of 8.3 to 9.5 by axis. Of the structures in PBEsol, 44 began from random distortions on the reported site, at charges of +6, +3, +2, +1 and 0. Where PBEsol left other forms near the best there, the lowest few were relaxed in r²SCAN too. Last, seven in PBEsol began from the best structure of a nearby charge, which led to a lower state at a charge of +5 and +4. That stage, with its finds carried to nearby charges, lowered the first supercell's own state by 0.09 eV at +5 and 0.56 eV at +4. Since the first supercell's size can decide between close structures, four more of them, at charges of +6 and +5, were relaxed in r²SCAN in a larger one too. No clearly lower state came of that. Each of three sites of N had its own search through the charges. The numbers here are for the site N3, on which the defect costs least in r²SCAN, to within 0.1 eV, in mid-gap. Of the six sites that N has, only three were calculated.", "The levels on the other sites are only for information, and are from r²SCAN's energies in the first supercell, counted from HSE06's valence-band top. On N2 it costs 0.48 eV more in mid-gap, and has (+6/+1) at 0.45 eV; (+1/0) at 0.93 eV. On N5 it costs 1.35 eV more in mid-gap, and has (+6/+4) at 0.49 eV; (+4/+2) at 0.60 eV; (+2/+1) at 0.64 eV; (+1/0) at 1.34 eV.", "No charge more positive than +6 was calculated, though it may reach one, so a level may be missing, and the formation energy too high.", "An electron that might trap itself beside it wasn't sought.", "Only the nearest neighbours are listed, so longer bonds may be left out.", "An element's sites are numbered in the order in which the structure lists them.", "Every value leaves out spin–orbit coupling, which in r²SCAN hardly changes the host's gap.", "The host was relaxed with its symmetry kept. On a coarser k-mesh that both codes took, VASP's gap with the supercell's PAW files differs from our DFT code's in HSE06 by −0.011 eV (−0.2%), and in DD-RSH-CAM by −0.041 eV (−0.8%). The conduction-band bottom is set by our DFT code's gap, so depths below it from VASP's cells would change by as much against VASP's own.", "DD-RSH-CAM's share of exact exchange comes from the electronic permittivity in r²SCAN, and wasn't made self-consistent. Fitted to the screening in the random-phase approximation on r²SCAN's bands, its inverse range is 1.43 Å⁻¹.", "The search can still miss a lower structure. In 91 settled defects of a random sample, twelve further random starting structures at each charge that they held lowered the least energy at some Fermi level by over 0.1 eV in 11, in r²SCAN's first supercell. The median of those falls was 0.4 eV (17% of the gap), and the largest 1.9 eV. Counting unstable charges too, 27 of 424 states fell by over 0.1 eV. This record's values include no such further random structures.", "At a charge of +5, the search's last stage replaced its earlier state, for a gain of under 0.5 eV. That earlier state could still be the lower in a larger supercell or a hybrid.", "To scale any error here, 0.1 eV is 2.2% of this crystal's gap in HSE06. The tests and other runs of ours that the methods' notes cite mostly used earlier builds of the programs."], "on r²SCAN": ["Aligned by the mean electrostatic potential, HSE06's valence-band top lies 0.63 eV below r²SCAN's, and its conduction-band bottom 0.09 eV above r²SCAN's, whose gap is 3.81 eV with the supercell's settings. Unless it is said below, a deep level stays put while those edges move, so its depth changes by that edge's shift.", "With r²SCAN, VASP also relaxed the states that are stable or nearly so in a larger supercell, of 128 atoms whose images lie 12.0 Å apart, and corrected them likewise. That changed their energies by +1.34 eV at +6, +1.01 eV at +5, +0.76 eV at +4, +0.06 eV at +3, +0.09 eV at +2, −0.08 eV at +1 and +0.03 eV at 0. The results include those changes, while the structures and the relaxation that follows a capture are the first cell's. Any other charge takes the change of the nearest one that was repeated. Counting from the valence-band top, the first cell alone gave (+6/+2) at 0.48 eV; (+2/+1) at 0.54 eV; (+1/0) at 0.88 eV. Not all of that is settled. A still larger cell might move (+6/+3), (+2/+1) and (+1/0) by up to as much again, either way.", "At a charge of 0, it has 4 Al at 2.22 to 2.29 Å, where N had 4 Al at 1.94 Å. At a charge of +1, with one unpaired electron and 46% of the atoms' spin on one P, it has 4 Al at 2.25 to 2.57 Å, where N had 4 Al at 1.94 Å. At a charge of +2, it has 1 N at 1.85 Å and 1 Al at 2.23 Å, where N had 4 Al at 1.94 Å (of which 3 Al are now 2.33 to 2.59 Å away), and lies 0.4 Å off the site, and one N atom has moved 0.9 Å towards the defect's site. At a charge of +6, it has 3 N at 1.69 to 1.76 Å, where N had 4 Al at 1.94 Å (of which 4 Al are now 2.50 to 3.39 Å away), and lies 1.6 Å off the site, and one Al atom has moved 1.7 Å away from the defect's site.", "By these energies the crystal can't form from N₂ at 1000 K and 1 bar (−1.03 eV for N), so, of the growths that its competing phases allow, the one that needs the least of that gas is taken, whether or not it is the best. These energies put the crystal 45 meV per atom above its competing phases of other formulas, so it is taken as level with them, which narrows the chemical potentials' range or fixes them.", "At a charge of +1 the defect can capture an electron from the conduction-band bottom, which frees 3.54 eV. The atoms then move, by 1.8 amu^½ Å in mass-weighted distance, and give 0.79 eV to phonons, so the emission peaks at 2.75 eV. Of that relaxation, 0.22 eV is the correction for the cell's size, mostly for the ions' polarisation beyond it. The motion and its forces are only those within the cell. By the forces that set off that motion, the phonons' mean energy is 61 meV, and so the Huang–Rhys factor is 13. That makes the band 0.52 eV wide at half its height in the cold, and 0.57 eV at 300 K. The two states' parabolas cross 2.4 eV up, which is the classical barrier to capture without light. Any error in HSE06's gap passes into these energies. Stiff modes rule the phonons' mean energy, so the Huang–Rhys factor is a lower bound. In our tests of an earlier version of this method in GaN, emission peaks were 0.15 to 0.9 eV too low, or 4 to 26% of its gap.", "That near the valence-band top, and at so high a charge, (+3/+2) may not lie in the gap at all, given the error of the correction for the cell's size. At a charge of +6 the correction for the cell's size is 7.6 eV. It takes the charge as a point, and hasn't been tested here at so high a charge, so what rests on that state is less sure than usual.", "The closed shell at a charge of +4 came out unstable beside a stable open one, from whose structure it may not have been started. So a lower form or spin of it may have been missed, and its energy and levels aren't settled.", "These numbers aren't settled, and are only for information. The charges that came out stable are +6, +3, +2, +1 and 0. With the Fermi level at the valence-band top, the formation energy came out at 3.12 eV at a charge of +4. Counted from the valence-band top, the runs put the level (+6/+3) at 0.15 eV.", "With the Fermi level at the valence-band top, the formation energy is 14.96 eV at a charge of −2. By these runs that charge is never stable, and in a larger cell the defect may not keep it.", "The size correction reaches 7.6 eV in the first supercell, so the energy at a charge of +6, +5, +4 and +3 is less sure. The level (+3/+2) lies inside r²SCAN's own valence band, and would leave the gap if it moved with that edge to HSE06's. The level (+2/+1) lies inside r²SCAN's own valence band, and would leave the gap if it moved with that edge to HSE06's. The charge +2 is stable by only 0.07 eV, which is within this method's error, so it may not be stable at all. HSE06 often makes so wide a gap too narrow, by a few tenths of an eV or, in the widest, by over 2 eV, so levels may lie further from one edge or both than is given, and one just inside the true gap may be missed. The edges' error also passes into the formation energies of charged states, and of those with a shallow or localised carrier.", "The chemical potentials rest on energies at 0 K in r²SCAN, by our DFT code, of the elements, the host and any competing phases, each relaxed within its symmetry and searched for lower magnetic states in small cells. Those phases were picked from lists of known and predicted crystals by earlier calculations and learned potentials' estimates, so one may have been missed. Unmeasured cells that seem to be only the host with a little of the guest weren't counted.", "The potentials depend on a compound of which our lists have no measured structure. If it isn't really so stable, the defect would usually cost less."], "on HSE06": ["Our DFT code then relaxed the perfect cell and nine of the defect's structures in HSE06, on the same lattice. The perfect cell's atoms moved by up to 0.01 Å, which gained 0.01 eV, and the defect's structures were given the same moves beforehand. The valence-band top and the gap of 4.54 eV are HSE06's by our DFT code for the crystal's own cell, whose atoms were relaxed likewise, but on a k-mesh and with its symmetry kept. That widened the gap by 0.01 eV.", "The study in r²SCAN has these doubts. The closed shell at a charge of +4 came out unstable beside a stable open one, from whose structure it may not have been started. So a lower form or spin of it may have been missed, and its energy and levels aren't settled. The hybrid started only from its structures, so a level beside a charge of +4 isn't settled here either.", "At each structure's end our DFT code searched for a lower electronic state, with the net spin free. The atoms were held in that search, so it can miss a state that is lower only once they have moved. For the states that count it found none more than 0.03 eV lower.", "With r²SCAN, VASP also relaxed the states that are stable or nearly so in a larger supercell, of 128 atoms whose images lie 12.0 Å apart, and corrected them likewise. That changed their energies by +1.34 eV at +6, +1.01 eV at +5, +0.76 eV at +4, +0.06 eV at +3, +0.09 eV at +2, −0.08 eV at +1 and +0.03 eV at 0. HSE06 wasn't run in that cell, and its energies at those charges are given the same changes. A still larger cell might move a level by up to as much again, either way. Any other charge takes the change of the nearest one that was repeated.", "As the Fermi level rises through the gap, the defect's charge seems to go from +6 to +2, then +1, then 0. (+6/+2) isn't settled, and came out 0.17 eV above the valence-band top and 4.37 eV below the conduction-band bottom. It takes more than one electron at once (negative U), and there the charge +5 lies 0.75 eV higher, +4 lies 0.60 eV higher and +3 lies 0.11 eV higher. (+2/+1) lies 0.50 eV above the valence-band top and 4.04 eV below the conduction-band bottom. (+1/0) lies 0.80 eV above the valence-band top and 3.74 eV below the conduction-band bottom. No negative state was found to be stable in the gap.", "Counting from the valence-band top, the study from r²SCAN's energies, in HSE06's gap of 4.53 eV on r²SCAN's structure, has (+6/+3) at 0.15 eV; (+3/+2) at 0.23 eV; (+2/+1) at 0.37 eV; (+1/0) at 0.99 eV. Not all of that study's levels are settled.", "At a charge of 0, it has 4 Al at 2.23 to 2.30 Å, where N had 4 Al at 1.94 Å. At a charge of +1, with one unpaired electron and 48% of the atoms' spin on one P, it has 4 Al at 2.28 to 2.57 Å, where N had 4 Al at 1.94 Å. At a charge of +2, it has 1 N at 1.84 Å, where N had 4 Al at 1.94 Å (of which 4 Al are now 2.26 to 2.59 Å away), and lies 0.4 Å off the site, and one N atom has moved 1.0 Å towards the defect's site. At a charge of +6, it has 3 N at 1.69 to 1.76 Å, where N had 4 Al at 1.94 Å (of which 4 Al are now 2.50 to 3.40 Å away), and lies 1.6 Å off the site, and one Al atom has moved 1.7 Å away from the defect's site.", "At a charge of +4 it can rearrange, but the best such structure that was found misses being stable by 0.60 eV where it comes nearest: it has 2 N at 1.73 to 1.84 Å, where N had 4 Al at 1.94 Å (of which 4 Al are now 2.33 to 3.00 Å away), and lies 1.0 Å off the site, and 2 Al atoms have moved 0.8 to 1.0 Å away from the defect's site.", "The defect's own relaxation in HSE06 gained 0.01 eV at +6, 0.01 eV at +5, 0.02 eV at +4, 0.01 eV at +3, 0.01 eV at +2, 0.01 eV at +1, 0.01 eV at 0 and 0.02 eV at −2.", "At a charge of +1 the defect can capture an electron from the conduction-band bottom, which frees 3.74 eV. The atoms then move, by 1.9 amu^½ Å in mass-weighted distance, and give 0.85 eV to phonons, so the emission peaks at 2.88 eV. Of that relaxation, 0.23 eV is the correction for the cell's size, mostly for the ions' polarisation beyond it. The motion and its forces are only those within the cell. By the forces that set off that motion, the phonons' mean energy is 61 meV, and so the Huang–Rhys factor is 14. That makes the band 0.54 eV wide at half its height in the cold, and 0.59 eV at 300 K. The two states' parabolas cross 2.4 eV up, which is the classical barrier to capture without light. Any error in HSE06's gap passes into these energies. Stiff modes rule the phonons' mean energy, so the Huang–Rhys factor is a lower bound. This hybrid's light, as it's calculated here, wasn't checked against measurement.", "That near the valence-band top, and at so high a charge, (+6/+2) may not lie in the gap at all, given the error of the correction for the cell's size. At a charge of +6 the correction for the cell's size is 6.4 eV. It takes the charge as a point, and hasn't been tested here at so high a charge, so what rests on that state is less sure than usual.", "HSE06 often makes so wide a gap too narrow, by a few tenths of an eV or, in the widest, by over 2 eV, so levels may lie further from one edge or both than is given, and one just inside the true gap may be missed."], "on DD-RSH-CAM": ["Our DFT code then relaxed the perfect cell and nine of the defect's structures in DD-RSH-CAM, on the same lattice. The perfect cell's atoms moved by up to 0.01 Å, which gained 0.01 eV, and the defect's structures were given the same moves beforehand. The valence-band top and the gap of 5.22 eV are DD-RSH-CAM's by our DFT code for the crystal's own cell, whose atoms were relaxed likewise, but on a k-mesh and with its symmetry kept. That widened the gap by 0.01 eV. DD-RSH-CAM's share of exact exchange falls from 100% at short range to 22% at long range, which is the inverse of the crystal's electronic permittivity, and is half way between at 0.3 Å.", "The study in r²SCAN has these doubts. The closed shell at a charge of +4 came out unstable beside a stable open one, from whose structure it may not have been started. So a lower form or spin of it may have been missed, and its energy and levels aren't settled. The hybrid started only from its structures, so a level beside a charge of +4 isn't settled here either.", "At each structure's end our DFT code searched for a lower electronic state, with the net spin free. The atoms were held in that search, so it can miss a state that is lower only once they have moved. For the states that count it found none more than 0.03 eV lower.", "With r²SCAN, VASP also relaxed the states that are stable or nearly so in a larger supercell, of 128 atoms whose images lie 12.0 Å apart, and corrected them likewise. That changed their energies by +1.34 eV at +6, +1.01 eV at +5, +0.76 eV at +4, +0.06 eV at +3, +0.09 eV at +2, −0.08 eV at +1 and +0.03 eV at 0. DD-RSH-CAM wasn't run in that cell, and its energies at those charges are given the same changes. A still larger cell might move a level by up to as much again, either way. Any other charge takes the change of the nearest one that was repeated.", "As the Fermi level rises through the gap, the defect's charge seems to go from +6 to +2, then +1, then 0. (+6/+2) isn't settled, and came out 0.72 eV above the valence-band top and 4.50 eV below the conduction-band bottom. It takes more than one electron at once (negative U), and there the charge +5 lies 0.86 eV higher, +4 lies 0.68 eV higher and +3 lies 0.15 eV higher. (+2/+1) lies 1.00 eV above the valence-band top and 4.22 eV below the conduction-band bottom. (+1/0) lies 1.30 eV above the valence-band top and 3.92 eV below the conduction-band bottom. No negative state was found to be stable in the gap.", "Counting from the valence-band top, the study from r²SCAN's energies, in HSE06's gap of 4.5 eV, has (+6/+3) at 0.15 eV; (+3/+2) at 0.23 eV; (+2/+1) at 0.37 eV; (+1/0) at 0.99 eV. That puts (+6/+3) 4.38 eV, (+3/+2) 4.30 eV, (+2/+1) 4.16 eV and (+1/0) 3.54 eV below HSE06's conduction-band bottom. Not all of that study's levels are settled.", "At a charge of 0, it has 4 Al at 2.24 to 2.30 Å, where N had 4 Al at 1.94 Å. At a charge of +1, with one unpaired electron and 50% of the atoms' spin on one P, it has 4 Al at 2.27 to 2.61 Å, where N had 4 Al at 1.94 Å. At a charge of +2, it has 1 N at 1.84 Å, where N had 4 Al at 1.94 Å (of which 4 Al are now 2.26 to 2.60 Å away), and lies 0.4 Å off the site, and one N atom has moved 1.0 Å towards the defect's site. At a charge of +6, it has 3 N at 1.68 to 1.75 Å, where N had 4 Al at 1.94 Å (of which 4 Al are now 2.49 to 3.43 Å away), and lies 1.6 Å off the site, and one Al atom has moved 1.7 Å away from the defect's site.", "At a charge of +4 it can rearrange, but the best such structure that was found misses being stable by 0.68 eV where it comes nearest: it has 2 N at 1.73 to 1.82 Å, where N had 4 Al at 1.94 Å (of which 4 Al are now 2.27 to 3.09 Å away), and lies 1.0 Å off the site, and 2 Al atoms have moved 0.8 to 0.9 Å away from the defect's site.", "The defect's own relaxation in DD-RSH-CAM gained 0.02 eV at +6, 0.02 eV at +5, 0.05 eV at +4, 0.03 eV at +3, 0.02 eV at +2, 0.02 eV at +1, 0.01 eV at 0 and 0.03 eV at −2.", "At a charge of +1 the defect can capture an electron from the conduction-band bottom, which frees 3.92 eV. The atoms then move, by 1.9 amu^½ Å in mass-weighted distance, and give 0.86 eV to phonons, so the emission peaks at 3.06 eV. Of that relaxation, 0.23 eV is the correction for the cell's size, mostly for the ions' polarisation beyond it. The motion and its forces are only those within the cell. By the forces that set off that motion, the phonons' mean energy is 61 meV, and so the Huang–Rhys factor is 14. That makes the band 0.54 eV wide at half its height in the cold, and 0.59 eV at 300 K. The two states' parabolas cross 2.7 eV up, which is the classical barrier to capture without light. Any error in DD-RSH-CAM's gap passes into these energies. Stiff modes rule the phonons' mean energy, so the Huang–Rhys factor is a lower bound. This hybrid's light, as it's calculated here, wasn't checked against measurement.", "At a charge of +6 the correction for the cell's size is 6.4 eV. It takes the charge as a point, and hasn't been tested here at so high a charge, so what rests on that state is less sure than usual."]}, "run_times": ["HSE06 single point, with a search for lower states, in our DFT code, 2 runs (64 atoms): 71 to 89 s each on 8 vCPUs (AMD EPYC).", "HSE06 relaxation, with a search for lower states, in our DFT code, 10 runs (64 atoms): 68 to 860 s each on 8 vCPUs (AMD EPYC, Intel Xeon).", "HSE06 band edges of the host in our DFT code (16 atoms): 20 s on 16 vCPUs (AMD EPYC).", "HSE06 relaxation of the host's own cell in our DFT code (16 atoms): 82 s on 8 vCPUs (Intel Xeon).", "HSE06 band edges of the host in our DFT code (16 atoms): 69 s on 8 vCPUs (Intel Xeon).", "DD-RSH-CAM single point, with a search for lower states, in our DFT code, 2 runs (64 atoms): 102 to 201 s each on 8 vCPUs (AMD EPYC, Intel Xeon).", "DD-RSH-CAM relaxation, with a search for lower states, in our DFT code, 10 runs (64 atoms): 85 to 929 s each on 8 vCPUs (AMD EPYC, Intel Xeon).", "DD-RSH-CAM band edges of the host in our DFT code (16 atoms): 29 s on 16 vCPUs (AMD EPYC).", "DD-RSH-CAM relaxation of the host's own cell in our DFT code (16 atoms): 123 s on 8 vCPUs (Intel Xeon).", "DD-RSH-CAM band edges of the host in our DFT code (16 atoms): 55 s on 8 vCPUs (Intel Xeon).", "HSE06 single point of a reference in our DFT code, 2 runs (2 to 4 atoms): 8 to 54 s each on 8 vCPUs (AMD EPYC, Intel Xeon).", "r²SCAN single point, with a search for lower states, in our DFT code, 6 runs (64 atoms): 17 to 80 s each on 8 vCPUs (AMD EPYC, Intel Xeon).", "r²SCAN single point of a reference in our DFT code, 2 runs (2 to 4 atoms): 3 to 4 s each on 8 vCPUs (AMD EPYC).", "G₀W₀ of the host in our DFT code (16 atoms): 14 s on 16 vCPUs (AMD EPYC).", "G₀W₀ of a doped supercell in our DFT code, 4 runs (64 atoms): 26 to 200 s each on 16 vCPUs (AMD EPYC, Intel Xeon)."]}